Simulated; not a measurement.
{"formula": "Ca4Rh3H12", "space_group": "Im-3m", "property": "surface energy and work function", "of": {"face": "(1 0 0)", "termination": "half a plane of Ca4H2, with H at 0.12 Å beneath it as cut"}, "method": {"name": "r²SCAN on a slab", "program": "dft", "known_error": "In our r²SCAN tests, work functions were 0.2 eV too low on average and up to 0.7 (37 faces of 16 crystals), and five elements' mean surface energies within 21% of measurement; compounds' are untested."}, "notes": ["The surface stress is rough: in our test on one face of a metal, it went from 0.8 to 1.9 N/m with the mesh and the thickness.", "The cut leaves half of one plane on each side, and a face that ends in a whole plane can have very different values.", "The cut breaks 45.5 Ca–H (2.57 Å) and 3.8 Rh–H (1.81 Å) bonds per nm², for the two new faces together.", "The slab is bare and stoichiometric. A learned potential (PET-OMat) chose its cut and starting positions, from which r²SCAN relaxed it. A reconstruction may have been missed, and no other thickness was tried."], "caution": "Some of these results are doubtful; see the notes after them.", "structure": {"cell": {"a": 7.26}, "sites": [["Ca", "8c", 0.25, 0.25, 0.25], ["Rh", "6b", 0, 0.5, 0.5], ["H", "12d", 0.25, 0, 0.5], ["H", "12e", 0.2669, 0, 0]], "relaxed_in": "r²SCAN", "starting_structure": "a calculated one from the Materials Project", "slab": {"atoms": 57, "thickness_A": 10.9, "surface_cell": {"a": 7.26, "b": 7.26, "gamma": 90.0}}}, "values": {"surface_energy_J_per_m2": 1.12, "work_function_eV": 1.65, "tensile_surface_stress_averaged_over_directions_N_per_m": 0.7, "outer_atoms_move_out_from_slab_middle_A": {"Ca": -0.31, "H": -0.09}}, "ground_state": {"method": "r²SCAN", "program": "dft", "energy_above_hull_meV_per_atom": 0, "magnetic_order": "none"}, "notes_on_the_results": {"notes": ["Those differ slightly, which adds to the error of any difference between the runs, and can by itself fail a check."]}, "run_times": {"this_property": ["The learned potential PET-OMat, first guess at the structure, which DFT may not use (19 atoms): 10 s on 4 vCPUs (AMD EPYC).", "The learned potential PET-OMat, screening and relaxations of candidate slabs, 4 runs: from 44 s (at most 112 atoms, 1 face) to 3.8 min (at most 112 atoms, 5 faces) on 16 vCPUs (AMD EPYC), summing to 7.9 min.", "r²SCAN relaxation in a fixed cell, 5 runs (cell with vacuum): from 32 s (38 atoms, 36 k-points, 5 steps) to 1.7 min (76 atoms, 24 k-points, 7 steps) on 16 vCPUs (AMD EPYC), summing to 4.9 min.", "r²SCAN single point, 7 runs: from 19 s (19 atoms, 1,053 k-points) to 2.4 min (76 atoms, 54 k-points, cell with vacuum) on 16 vCPUs (AMD EPYC), summing to 7.3 min.", "r²SCAN single point (57 atoms, 64 k-points, cell with vacuum): 1.7 min on 16 vCPUs (Intel Xeon).", "Together these used 5.9 vCPU-hours.", "These runs were for 5 cuts of its faces together."]}}